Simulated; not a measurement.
{"formula": "ZnCO3", "space_group": "R-3c", "property": "point defect", "of": {"defect": "In on Zn's site"}, "method": {"name": "r²SCAN supercell at one k-point, searched from several starting structures in PBEsol, corrected for its size, and set against HSE06's band edges", "program": "VASP 6.6.1, with our DFT code for the band edges and the permittivity, and pydefect 0.10.1 for the correction", "known_error": "Twenty donors' levels were 0.15 eV from measured ones on average, but the seven deeper than 0.1 eV were 0.4 off and the worst 1.4; formation energies were 0.5 eV off for Schottky and Frenkel pairs, nearly all in halides, and a like calculation of neutral oxygen vacancies was 0.8 eV off."}, "notes": ["Charges from +1 to −1 were calculated, in a supercell of 110 atoms whose images lie 10.3 Å apart. There, at one mean-value k-point, away from Γ, VASP relaxed ten defect structures with PBEsol, and then, with r²SCAN, the best at each charge that the defect held. A relaxation stops, often at its first step in the second functional, once it is predicted to gain under 4 meV more in the first or 8 meV in the second, and that gain is counted. One that runs out of steps may have up to 50 meV left. The size correction (after Kumagai and Oba) uses a static permittivity of 8.9 to 10.1 by axis.", "The remaining notes are on the crystal's structure and ground state.", "The gap in r²SCAN is typically 20 to 30% too narrow, by our tests."], "caution": "Some of these results are doubtful; see the notes after them.", "values": {"host_band_gap_eV": 5.83, "stable_charges": [1], "further_charges_may_be_stable": true, "transition_levels": [], "formation_energy_with_fermi_level_at_valence_band_top_eV": {"+1": -2.73}, "formation_energy_with_fermi_level_in_mid_gap_eV": 0.18, "growth_for_these_energies": {"favours_the_defect": "most", "chemical_potentials_from_elements_at_0_K_eV": {"In": -1.56, "Zn": -1.73}, "in_equilibrium_with": ["elemental C", "solid CO₂ from the Materials Project", "solid In₂O₃ from the Materials Project"]}}, "structure": {"cell": {"a": 4.65, "c": 14.959}, "sites": [["Zn", "6b", 0, 0, 0], ["C", "6a", 0, 0, 0.25], ["O", "18e", 0.2763, 0, 0.25]], "relaxed_in": "r²SCAN", "starting_structure": "a measured one from the Crystallography Open Database"}, "ground_state": {"method": "r²SCAN", "program": "our DFT code", "energy_above_hull_meV_per_atom": 0, "magnetic_order": "none"}, "notes_on_the_results": {"notes": ["Aligned by the mean electrostatic potential, HSE06's valence-band top lies 0.97 eV below r²SCAN's, and its conduction-band bottom 0.48 eV above r²SCAN's, whose gap is 4.37 eV with the supercell's settings. Unless it is said below, a deep level stays put while those edges move, so its depth changes by that edge's shift.", "At a charge of +1, it has 6 O at 2.15 Å, where Zn had 6 O at 2.11 Å. At a charge of −1, it has 6 O at 2.46 Å, where Zn had 6 O at 2.11 Å.", "The following capture's numbers are only for information, and aren't settled, since the energy of one of its two charges isn't. At a charge of −1 the defect can capture a hole from the valence-band top, which frees 4.56 eV. The atoms then move, by 2.5 amu^½ Å in mass-weighted distance, and give 1.35 eV to phonons, so the emission peaks at 3.21 eV. Of that relaxation, 0.40 eV is the correction for the cell's size, mostly for the ions' polarisation beyond it. The motion and its forces are only those within the cell. By the forces that set off that motion, the phonons' mean energy is 68 meV, and so the Huang–Rhys factor is 20. That makes the band 0.72 eV wide at half its height in the cold, and 0.77 eV at 300 K. The two states' parabolas cross 1.9 eV up, which is the classical barrier to capture without light. Any error in HSE06's gap passes into these energies. This capture is at the level (0/−1), 4.56 eV above the valence-band top and 1.26 eV below the conduction-band bottom. That isn't among the levels above, since the state at a charge of 0 misses being stable by 0.10 eV where it comes nearest. In that state, with one unpaired electron and 50% of the atoms' spin on one In, it has 6 O at 2.29 Å, where Zn had 6 O at 2.11 Å.", "At a charge of −1, but for the move of the conduction-band bottom to HSE06's, electrons are bound hardly more deeply than in the perfect crystal, if at all, and may lie on the host. So that charge isn't counted. Whether a charge more negative than +1 is stable isn't known, since that turns on an energy that this method can't give.", "These numbers aren't settled, and are only for information. With the Fermi level at the valence-band top, the formation energy came out at 2.03 eV at a charge of 0 and 6.59 eV at −1. Counted from the valence-band top, the runs put the level (+1/−1) at 4.66 eV.", "O₂ is taken as no richer than at 1000 K and 1 bar, and all else is at 0 K. With the Fermi level less than 2.73 eV above the valence-band top its energy is below zero, so it would form until it had pushed the Fermi level back.", "Only the nearest neighbours are listed, so longer bonds may be left out. HSE06 often makes so wide a gap too narrow, by a few tenths of an eV or, in the widest, by over 2 eV, so levels may lie further from one edge or both than is given, and one just inside the true gap may be missed. The edges' error also passes into the formation energies of charged states, and of those with a shallow or localised carrier.", "The remaining notes are on the crystal's structure and ground state.", "Learned potentials relaxed some other structures of this formula and put them higher, and DFT didn't calculate them, so one may still be lower."]}, "run_times": {"this_property": ["Our DFT code, r²SCAN single point (10 atoms, 100 k-points): 6 s on 4 vCPUs (AMD EPYC).", "Our DFT code, HSE06 single point with band energies (10 atoms, 4×4×4 k-mesh, bands at 2 k-points): 12 s on 16 vCPUs (AMD EPYC).", "Our DFT code, r²SCAN single point with band energies (10 atoms, 200 k-points, bands at 4 k-points): 6 s on 4 vCPUs (AMD EPYC).", "Our DFT code, r²SCAN DFPT Γ-point phonons, permittivity and Born charges with their ground state (10 atoms, 100 k-points, further k-points of its own for the field's response): 12 s on 16 vCPUs (AMD EPYC).", "pydefect, finite-size charge corrections, 10 runs: 2 to 3 s each on 4 vCPUs (AMD EPYC), summing to 22 s.", "Its runs, timed or not, include those on the perfect crystal, and any on an element, but not those behind its hull of competing phases."]}}